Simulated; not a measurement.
{"formula": "CaCu3Mn4O12", "space_group": "Im-3", "property": "magnetic ordering temperature, exchange couplings and magnons", "method": {"name": "r²SCAN linear response, with a classical Monte Carlo", "program": "The DFT code and UppASD 6.0.2"}, "notes": ["The spins are turned slightly, with all the electrons free to relax, and the energy is mapped on E = −Σ J e·e over pairs of unit vectors, so a positive J favours parallel spins.", "In a ferrimagnet the Curie–Weiss temperature describes only the susceptibility far above the transition, and says little about the transition itself.", "The magnons are from linear spin-wave theory without anisotropy.", "The response leaves out the U with which the crystal was relaxed.", "The Curie–Weiss temperature is much rougher than an ordering temperature, and can have the wrong sign where couplings compete.", "A coupling's neighbours are the number of such pairs that an atom of its first site has, on average.", "The remaining notes are on the crystal's structure and ground state.", "In our tests on ten oxides and oxychlorides of divalent Cu, the gap in r²SCAN with a U missed measured ones by 0.4 eV on average, and was from 1.0 too narrow to 0.4 too wide.", "r²SCAN+U can choose the wrong magnetic order, or give one to a crystal that really has none.", "Where Cu is beyond divalent, the gap and the moments can be false: r²SCAN with a U gave both to LaCuO₃, whose films are paramagnetic metals (Wang et al., arXiv:2504.07369, 2025)."], "caution": "Some of these results are doubtful; see the notes after them.", "structure": {"cell": {"a": 7.205}, "sites": [["Ca", "2a", 0, 0, 0], ["Cu", "6b", 0, 0.5, 0.5], ["Mn", "8c", 0.25, 0.25, 0.25], ["O", "24g", 0, 0.1826, 0.3012]], "relaxed_in": "r²SCAN+U (U = 3 eV on Cu and 1.7 eV on Mn)", "starting_structure": "a calculated one from the Materials Project"}, "values": {"curie_temperature_K": 184, "mean_field_temperature_K": 270, "curie_weiss_temperature_K": -282, "model_keeps_the_order": true, "magnon_bandwidth_meV": 246, "spin_wave_stiffness_meV_Å2": 150, "exchange_stiffness_pJ_per_m": 2.9, "mean_spins_with_what_they_induce_μB": {"Cu": 0.83, "Mn": 2.87}, "chief_couplings": [{"pair": "Cu–Mn", "distance_Å": 3.12, "neighbours": 8, "spins": "opposed", "J_meV": -12.2}, {"pair": "Cu–Mn", "distance_Å": 5.97, "neighbours": 8, "spins": "opposed", "J_meV": -0.3}, {"pair": "Cu–Mn", "distance_Å": 5.97, "neighbours": 8, "spins": "opposed", "J_meV": 0.23}, {"pair": "Cu–Mn", "distance_Å": 5.97, "neighbours": 8, "spins": "opposed", "J_meV": -0.12}, {"pair": "Cu–Cu", "distance_Å": 3.6, "neighbours": 4, "spins": "parallel", "J_meV": 0.1}, {"pair": "Cu–Cu", "distance_Å": 7.2, "neighbours": 2, "spins": "parallel", "J_meV": 1.2}, {"pair": "Cu–Cu", "distance_Å": 7.2, "neighbours": 4, "spins": "parallel", "J_meV": -0.1}, {"pair": "Mn–Mn", "distance_Å": 3.6, "neighbours": 6, "spins": "parallel", "J_meV": -5.2}, {"pair": "Mn–Mn", "distance_Å": 5.09, "neighbours": 6, "spins": "parallel", "J_meV": -0.8}, {"pair": "Mn–Mn", "distance_Å": 5.09, "neighbours": 6, "spins": "parallel", "J_meV": -0.4}]}, "measured": ["The measured magnetic order is ferrimagnetic, from the total magnetisation, on a nearly stoichiometric sample (quoted by Weht and Pickett, arXiv:cond-mat/0011316, 2000).", "The measured Curie temperature is 355 K, by magnetisation, on a polycrystal (quoted by Weht and Pickett, arXiv:cond-mat/0011316, 2000).", "A real order can be non-collinear, or repeat over a longer distance than any of the few arrangements that are calculated.", "Measured: Curie temperature 355 K (A-site-ordered perovskite)."], "ground_state": {"method": "r²SCAN+U", "program": "dft", "energy_above_hull_meV_per_atom": 0, "magnetic_order": "ferrimagnetic"}, "notes_on_the_results": {"notes": ["In this calculation it is an insulator, with a gap of 0.42 eV. That is judged on a k-mesh, between whose points so narrow a gap may close.", "All of one atom's couplings add up to: Cu +99.1, Mn +38.7 meV. In such a sum each counts as positive where it favours this order. The model fades them out between 7 and 14 Å, and each sum is of the faded ones, though the chief couplings are given whole. In the model, parallel spins lie 84 meV per spin above this order, with the structure held.", "In the model this order is stable against every small turn, so no spiral, canting or other order lies lower.", "The response is on a k-mesh of 216 points, with a smearing of 0.05 eV.", "With the same couplings, quantum spins that all had one S would have mean-field and Curie–Weiss temperatures (S + 1)/S times as large as these classical ones. But the model's moments differ in size, and if the real spins do too, no such factor holds.", "For Cr, Mn, Fe and Ni, r²SCAN's couplings are usually too strong (judging by Alaei et al., arXiv:2504.15764). Classical spins order too low, which partly hides that in the temperature.", "On Cu, r²SCAN's magnons are probably too high, as Sr₂CuO₂Cl₂'s are by nearly half.", "The remaining notes are on the crystal's structure and ground state.", "The crystal's relaxation began in space group C2/m with 20 atoms in the primitive cell, and ended within 0.03 Å of the higher symmetry of space group Im-3."]}, "run_times": {"this_property": ["r²SCAN single point (20 atoms, 5×5×5 k-mesh, spin-polarised, light settings): 23 s on 4 vCPUs (AMD EPYC).", "r²SCAN single point with exchange couplings (20 atoms, 6×6×6 k-mesh, spin-polarised): 2.1 min on 16 vCPUs (Intel Xeon).", "UppASD, classical Heisenberg Monte Carlo temperature scan with the model's ground state and spin waves (7 spins and 1,619 couplings per cell, supercells of some thousands of spins): 8.4 min on 2 vCPUs (AMD EPYC).", "Together these used 52 vCPU-minutes."]}}